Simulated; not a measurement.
{"formula": "TaFe2", "space_group": "P6_3/mmc", "property": "dilute substitutional solute", "of": {"solute": "V"}, "method": {"name": "r²SCAN supercell, relaxed in a fixed cell and corrected for its strain", "program": "dft", "known_error": "In pure non-magnetic metals, plain r²SCAN missed 22 measured heats of solution by 0.13 eV on average and up to 0.5, 32 changes of volume by 0.6 Å³ and up to 3.8, with transition metals' the worst, and 18 bindings with a vacancy by 0.07 eV and up to 0.2, and all three heats at saturation were 0.3 to 0.7 eV too high; no compound was checked; no magnet was checked in this functional."}, "notes": ["One atom of V took the place of one of Fe or Ta in a ferromagnetic supercell of 48 atoms that repeats every 9.3 Å, and the atoms were relaxed in the fixed cell. Each of three unlike sites was calculated.", "An element's sites are numbered in the order in which the structure lists them.", "The values leave out spin–orbit coupling.", "The remaining notes are on the crystal's structure and ground state.", "r²SCAN can give a metal moments that are too large, or that the real one lacks, and can choose the wrong order."], "values": {"replaces": "Fe", "site": ["Fe", "6h", 0.8307, 0.6614, 0.25], "heat_of_solution_from_its_element_eV": -0.32, "chemical_potential_of_the_replaced_atom_for_that_heat_from_its_element_eV": -0.05, "heat_of_solution_at_saturation_eV": 0.06, "change_of_volume_Å3_per_solute_atom": 1.8, "solute_moment_μB": -0.7}, "structure": {"cell": {"a": 4.863, "c": 7.907}, "sites": [["Ta", "4f", "1/3", "2/3", 0.0578], ["Fe", "2a", 0, 0, 0], ["Fe", "6h", 0.8307, 0.6614, 0.25]], "relaxed_in": "r²SCAN", "starting_structure": "a calculated one from the Materials Project"}, "ground_state": {"method": "r²SCAN", "program": "dft", "energy_above_hull_meV_per_atom": 0, "magnetic_order": "ferromagnetic"}, "notes_on_the_results": {"notes": ["Its heat of solution on Fe2 is −0.32 eV, counted from bcc V (space group Im-3m), so dissolving it gives off heat. That is for the growth of the host that favours the solute most, with a chemical potential, counted from the element at 0 K, of −0.05 eV for Fe, in equilibrium with solid Ta₆Fe₇ from the Materials Project. The heat would be −0.23 eV on Fe1 and 0.14 eV on Ta, in the growth that favours each. So those differences needn't be site preferences. The V prefers the site of Fe2 to that of Ta by 0.58 eV where the host is grown poorest in Fe, and the site of Fe2 to that of Ta by 0.41 eV where it is poorest in Ta. At saturation the heat on Fe2 is 0.06 eV, with chemical potentials, counted from the elements at 0 K, of −0.39 eV for V and −0.05 eV for Fe, in equilibrium with solid Ta₂VFe₃ (structure by analogy). That heat depends on how stable solid Ta₂VFe₃ really is, for which only a predicted structure was used. The higher the heat at saturation, the less dissolves.", "With the V on Fe2, relaxing moves the nearest atoms: 6 Fe by 0.01 Å outwards; 6 Ta by 0.02 Å outwards on average. The V stays on the site, and as nearest neighbours has 6 Fe at 2.40 to 2.47 Å and 6 Ta at 2.85 to 2.88 Å. By the cell's stress and the host's bulk modulus, each atom of V would swell the crystal by 1.8 Å³, or 13% of a mean atom's volume. The V has a moment of 0.71 μB, against the host's. It changes the crystal's net moment by −3.01 μB.", "On Fe1 the V would change the volume by +1.3 Å³, has a moment of 0.88 μB against the host's, and has 6 Fe at 2.45 Å and 6 Ta at 2.86 Å. On Ta it would change the volume by −3.1 Å³, has a moment of 1.29 μB along the host's, and has 12 Fe at 2.80 to 2.86 Å and 4 Ta at 2.87 to 2.96 Å.", "No site between the atoms was calculated. Each cell was relaxed again after the V had been pushed 0.3 Å off its place, so that no symmetry could hold it. That gained no more than 0.02 eV. A lower form may still have been missed. Zero-point motion and the entropy of vibrations are left out."]}, "run_times": {"this_property": ["Choice of a supercell: 2 s on 16 vCPUs (Intel Xeon).", "r²SCAN single point (12 atoms, 960 k-points, spin-polarised): 3.5 min on 16 vCPUs (Intel Xeon).", "r²SCAN single point, 11 runs (spin-polarised): from 39 s (48 atoms, 3×3×3 k-mesh) to 6.3 min (48 atoms, 240 k-points) on 16 vCPUs, summing to 25 min.", "r²SCAN relaxation in a fixed cell, 9 runs (48 atoms, 3×3×3 k-mesh, spin-polarised): from 46 s (4 steps) to 2.6 min (5 steps) on 16 vCPUs (AMD EPYC), summing to 14 min.", "Together these used 11 vCPU-hours.", "Its runs, timed or not, include those on the perfect crystal, but not any shared ones behind its elements' energies and its competing phases."]}}